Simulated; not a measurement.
{"formula": "Ge0.893Sn0.107S", "space_group": "Pnma", "property": "random alloy", "of": {"alloy": "Ge1-xSnxS", "x": 0.107}, "method": {"name": "r²SCAN+rVV10 on a special quasirandom cell of 112 atoms, at 0 K and without the entropy of mixing; the gap is HSE06's without spin–orbit coupling, self-consistent on one k-point, plus what a dense mesh adds in the end members, and with degenerate band edges averaged", "program": "The DFT code, and icet 4.0 for the arrangement", "known_error": "In our tests on 150 semiconductors to which it gave 1 to 4 eV, HSE06 missed the measured gap by 0.3 eV on average, and was up to about 1 eV too narrow in ionic ones; in 15 alloys, mostly of tetrahedral semiconductors, its bowing was 0.2 eV off on average."}, "notes": ["A point with no name holds a band edge of an end member, and in the alloy may lie on a valley's slope.", "The distances are means over each shared site's 3 nearest atoms.", "The formation energy is relative to grey Sn, diamond Ge and orthorhombic S₈.", "Coordinates of k are in the reciprocal axes of the conventional cell."], "caution": "Some of these results are doubtful; see the notes after them.", "structure": {"cell": {"a": 10.67, "b": 3.638, "c": 4.437}, "sites": [[{"Ge": 0.893, "Sn": 0.107}, "4c", 0.1242, 0.25, 0.1328], ["S", "4c", 0.3476, 0.25, 0.9951]], "relaxed_in": "r²SCAN+rVV10", "starting_structure": "one between the relaxed GeS and SnS, both begun in the structure of GeS, which is a measured one from the Crystallography Open Database"}, "values": {"band_gap_eV": 1.72, "band_gap_with_spin_orbit_eV": 1.71, "gap_type": null, "valence_top_at": "Γ", "conduction_bottom_at": "near k = (0, 0.32, 0)", "least_direct_gap_eV": 1.74, "gaps_to_the_conduction_edge_at_other_points_eV": {"near k = (0, 0.48, 0.09)": 1.81, "near k = (0, 0.38, 0.22)": 1.83}, "bowing_at_this_x_eV": 0.04, "end_members_gaps_in_this_structure_eV": {"GeS": 1.7, "SnS": 1.18}, "mixing_energy_meV_per_atom": 2.6, "interaction_parameter_eV_per_shared_site": 0.054, "formation_energy_eV_per_atom": -0.303, "density_g_per_cm3": 4.23, "volume_Å3_per_atom": 21.53, "volume_above_vegards_law_percent": 0.4, "mean_nearest_neighbour_distances_Å": {"Ge–S": 2.43, "Sn–S": 2.63}}, "ground_state": {"method": "r²SCAN+rVV10", "program": "dft", "energy_above_hull_meV_per_atom": 22}, "notes_on_the_results": {"notes": ["The direct and indirect gaps are too close to tell which is the smaller.", "The bowing is of the gap from Γ to near k = (0, 0.32, 0), which is 1.71 eV in GeS and 1.79 in SnS.", "Among measured and predicted phases the hull is of GeS2 (I-42d), SnGeS3 (P2_1/c) and Ge, and lies 19 meV per atom below the end members in this structure, from which the mixing energy is taken.", "The structure is the supercell's average, in GeS's symmetry, and the atoms lie up to 0.22 Å from its sites. A learned potential took the relaxation's first steps, and DFT finished it."]}, "run_times": {"this_property": ["r²SCAN+rVV10 single point, 4 runs (8 atoms): from 9 s (60 k-points, spin-polarised) to 15 s (50 k-points, spin-polarised) on 4 vCPUs, summing to 45 s.", "r²SCAN+rVV10 relaxation, 3 runs (8 atoms): from 16 s (60 k-points, 9 steps) to 24 s (240 k-points, 7 steps) on 4 vCPUs, summing to 57 s.", "r²SCAN+rVV10 relaxation, 2 runs: 13 s (8 atoms, 210 k-points, 9 steps) and 3.3 min (112 atoms, 2×2×2 k-mesh, 7 steps) on 16 vCPUs (AMD EPYC).", "r²SCAN+rVV10 single point with band energies, 8 runs (8 atoms): from 5 s (60 k-points, bands at 14 k-points) to 14 s (50 k-points, bands at 91 k-points) on 4 vCPUs, summing to 68 s.", "r²SCAN+rVV10 single point with band energies (112 atoms, 1 k-point, bands at 8 k-points): 75 s on 16 vCPUs (AMD EPYC).", "The learned potential PET-MAD, first guess at the structure, which DFT may not use (8 atoms): 10 s on 4 vCPUs (Intel Xeon).", "The learned potential PET-MAD, relaxations of the shaken end members, with the choice of their supercell (112 atoms): 66 s on 4 vCPUs (AMD EPYC).", "HSE06 single point with band energies, 4 runs (8 atoms, bands at 6 k-points): from 26 s (72 k-points) to 32 s (14 k-points) on 16 vCPUs (AMD EPYC), summing to 1.9 min.", "icet and the learned potential PET-MAD, search for a special quasirandom structure, and its relaxation to start DFT from (112 atoms): 79 s on 4 vCPUs (AMD EPYC).", "r²SCAN+rVV10+SOC single point with band energies, 2 runs (8 atoms, 14 k-points, bands at 6 k-points): 12 to 13 s each on 4 vCPUs (AMD EPYC).", "HSE06 single point with unfolded bands (112 atoms, 1 k-point, bands at 6 k-points): 48 min on 32 vCPUs (AMD EPYC).", "Together these used 28 vCPU-hours.", "Its runs, timed or not, include those on its pure end members."]}}